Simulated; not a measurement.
{"formula": "Ca2GdTaO6", "space_group": "Pc", "property": "electric field gradients and quadrupole couplings", "method": {"name": "r²SCAN", "program": "dft", "known_error": "In our tests on 74 crystals, none a known magnet or with a U, 83 quadrupole couplings lay typically 10% from the measured ones, but small ones can be far off, and in four salts with nearly degenerate d orbitals Fe's Mössbauer splittings were mostly 1.6 to 3 times too large."}, "notes": ["The gradients are for atoms at rest. Vzz is the tensor's principal value of largest size. A coupling is the size of eQVzz/h, for the isotope's tabulated quadrupole moment Q (Stone, IAEA, INDC(NDS)-0833, 2021). A site's number counts its element's sites in the structure's order.", "Spin–orbit coupling is left out, which can move the gradients at and beside Gd and Ta. In our tests it moved some heavy elements' by next to nothing, and Bi's in Bi₂Se₃ by over half.", "The gradient at Gd is less sure than the known error says: in our tests on three metals, Gd's was 0.4 to 1.6 times the measured one.", "The gradients are those of the magnetic state, whose order, uneven filling of the orbitals or slight distortion can give a site a gradient or an asymmetry that the structure's symmetry forbids. Where it makes a site's atoms differ, the largest is given. An NQR line leaves out the hyperfine field of that order, which would split it.", "The remaining notes are on the crystal's structure and ground state.", "In a wide-gap oxide of Ti, V, Nb, Ta, Mo or W, the gap in r²SCAN is typically 0 to 15% below the measured edge of absorption, by our tests.", "r²SCAN can choose the wrong magnetic order, or give one to a crystal that really has none."], "caution": "Some of these results are doubtful; see the notes after them.", "values": {"sites": {"Ca1": {"Vzz_1e21_V_per_m2": -3.14, "asymmetry": 0.55, "isotope": "43Ca", "quadrupole_coupling_size_MHz": 3.09, "highest_NQR_line_MHz": 0.642}, "Ca2": {"Vzz_1e21_V_per_m2": -1.86, "asymmetry": 0.69, "isotope": "43Ca", "quadrupole_coupling_size_MHz": 1.83, "highest_NQR_line_MHz": 0.373}, "Gd": {"Vzz_1e21_V_per_m2": -18.5, "asymmetry": 0.96, "isotope": "155Gd", "quadrupole_coupling_size_MHz": 568, "highest_NQR_line_MHz": 324}, "Ta": {"Vzz_1e21_V_per_m2": -9.04, "asymmetry": 0.68, "isotope": "181Ta", "quadrupole_coupling_size_MHz": 693, "highest_NQR_line_MHz": 141}, "O1": {"Vzz_1e21_V_per_m2": 1.64, "asymmetry": 0.18, "Vzz_axis": "at 77° to its shortest bond (to Ta)", "isotope": "17O", "quadrupole_coupling_size_MHz": 1.01, "highest_NQR_line_MHz": 0.302}, "O2": {"Vzz_1e21_V_per_m2": 2.52, "asymmetry": 0.22, "Vzz_axis": "at 88° to its shortest bond (to Ta)", "isotope": "17O", "quadrupole_coupling_size_MHz": 1.56, "highest_NQR_line_MHz": 0.463}, "O3": {"Vzz_1e21_V_per_m2": -1.5, "asymmetry": 0.36, "Vzz_axis": "at 83° to its shortest bond (to Ta)", "isotope": "17O", "quadrupole_coupling_size_MHz": 0.926, "highest_NQR_line_MHz": 0.271}, "O4": {"Vzz_1e21_V_per_m2": -0.77, "asymmetry": 0.35, "Vzz_axis": "at 86° to its shortest bond (to Ta)", "isotope": "17O", "quadrupole_coupling_size_MHz": 0.474, "highest_NQR_line_MHz": 0.139}, "O5": {"Vzz_1e21_V_per_m2": -0.6, "asymmetry": 0.57, "Vzz_axis": "at 79° to its shortest bond (to Ta)", "isotope": "17O", "quadrupole_coupling_size_MHz": 0.371, "highest_NQR_line_MHz": 0.105}, "O6": {"Vzz_1e21_V_per_m2": -1.71, "asymmetry": 0.86, "Vzz_axis": "at 87° to its shortest bond (to Ta)", "isotope": "17O", "quadrupole_coupling_size_MHz": 1.06, "highest_NQR_line_MHz": 0.286}}}, "structure": {"cell": {"a": 5.559, "b": 5.859, "c": 9.767, "beta": 124.21}, "sites": [["Ca", "2a", 0, 0.1966, 0], ["Ca", "2a", 0.2297, 0.245, 0.7458], ["Gd", "2a", 0.454, 0.3129, 0.4878], ["Ta", "2a", 0.7305, 0.246, 0.2459], ["O", "2a", 0.0863, 0.0756, 0.3067], ["O", "2a", 0.3915, 0.4276, 0.1957], ["O", "2a", 0.4989, 0.0436, 0.6716], ["O", "2a", 0.6214, 0.3119, 0.0183], ["O", "2a", 0.8259, 0.188, 0.4751], ["O", "2a", 0.9886, 0.477, 0.8251]], "relaxed_in": "r²SCAN", "starting_structure": "a guess, made by putting other elements into another crystal's structure, and relaxing or resizing it with learned potentials"}, "ground_state": {"method": "r²SCAN", "program": "dft", "energy_above_hull_meV_per_atom": 4, "magnetic_order": "ferromagnetic", "kind_of_order_is_decided_in_this_method": false}, "notes_on_the_results": {"notes": ["By Löwdin's projections, O1's p orbital along the axis of Vzz holds 1.66 electrons, and the two across it 1.67 each on average; O2's p orbital along the axis of Vzz holds 1.64 electrons, and the two across it 1.68 each on average; O6's p orbital along the axis of Vzz holds 1.70 electrons, and the two across it 1.66 each on average. These counts move charge from anions to cations, so they compare only between sites with like neighbours, and to about 0.03 electron. In our tests an imbalance of under 0.2 electron followed the gradient poorly.", "Where the asymmetry is near 1, Vzz's sign and axis say little.", "The remaining notes are on the crystal's structure and ground state.", "Learned potentials relaxed some other structures of this formula and put them higher, and DFT didn't calculate them, so one may still be lower.", "The magnetic order is undecided, since the lowest states are too close to rank with confidence.", "The gap depends on the order: in r²SCAN and on the same k-points, another state, with opposed spins and no net moment, has a gap that is 0.11 eV wider."]}, "run_times": {"this_property": ["r²SCAN single point with electric field gradients (20 atoms, 150 k-points, spin-polarised): 87 s on 16 vCPUs (Intel Xeon).", "r²SCAN single point (20 atoms, 150 k-points, spin-polarised): 2.0 min on 16 vCPUs (Intel Xeon).", "Together these used 55 vCPU-minutes."]}}